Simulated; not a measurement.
{"formula": "LuAg2", "space_group": "I4/mmm", "property": "orbital make-up of the electronic states", "method": {"name": "r²SCAN, with Löwdin's projections of the states", "program": "our DFT code", "known_error": "In our tests on 61 crystals, our DFT code and VASP agreed within 0.05 eV on a centre and 1 point on a share nine times in ten, but another choice of orbitals often changes a share by 10 to 60% of itself, and typically moves a centre by 0.1 eV, or by 0.3 for an early metal's d and 0.7 for a metal's p."}, "notes": ["Our DFT code projects the states on free atoms' orbitals, made orthogonal by Löwdin's method, and our own script averages over energy, so counts and shares are approximate.", "A shell's centre is the mean energy of the middle 80% of its filled states, over all its element's atoms, and its marks are the means around their 10% and 90% points. Its count includes its share of the bonds, so a formally empty shell has one too.", "Energies are from the Fermi level, and states are counted down to −12 eV, or −17 for Lu 5d. A shell may have gaps between its marks, so its centre is a mean and needn't be a level. Weight in a distant band can pull a mark far out, and the centre too.", "Densities of states are of both spins, and are converged to about 5%, except beside narrow peaks and in dips. Those at the Fermi level are averaged over about 0.1 eV, so beside a steep edge they take in its tail.", "The d shell of Lu is wide enough to take in part of the neighbours' states, so its weight in the filled states and at the Fermi level can be too high.", "r²SCAN puts Lu's filled 4f levels too high, so their centre is too shallow.", "These states are calculated without spin–orbit coupling, which would split Lu 4f."], "caution": "Some of these results are doubtful; see the notes after them.", "structure": {"cell": {"a": 3.634, "c": 9.112}, "sites": [["Lu", "2a", 0, 0, 0], ["Ag", "4e", 0, 0, 0.3307]], "relaxed_in": "r²SCAN", "starting_structure": "a calculated one from the Materials Project"}, "values": {"filled_shells": {"Lu 5d": {"electrons_per_atom": 2.3, "centre_eV": -2.43, "lower_mark_eV": -5.9, "upper_mark_eV": -0.4}, "Lu 4f": {"electrons_per_atom": 14.0, "centre_eV": -5.3, "lower_mark_eV": -5.4, "upper_mark_eV": -5.2}, "Ag 4d": {"electrons_per_atom": 9.7, "centre_eV": -5.27, "lower_mark_eV": -6.1, "upper_mark_eV": -4.4}}, "states_at_the_fermi_level_per_eV_per_atom": 0.32, "mean_states_per_eV_per_atom_in_ranges_from_the_fermi_level": {"−1.5 to 0 eV": 0.4, "−0.3 to 0 eV": 0.35, "0 to 0.3 eV": 0.34, "0 to 1.5 eV": 0.34}, "shares_at_the_fermi_level_percent": {"Lu 5d": 55, "Ag 4d": 5, "the rest": 40}, "states_at_the_fermi_level_per_eV_per_atom_of_its_element": {"Lu 5d": 0.53, "Lu 4f": 0.001, "Ag 4d": 0.023}}, "ground_state": {"method": "r²SCAN", "program": "our DFT code", "energy_above_hull_meV_per_atom": 0, "magnetic_order": "none"}, "notes_on_the_results": {"notes": ["Within 1.5 eV of the Fermi level the density of states, per eV and atom and averaged over about 0.1 eV, is highest (0.64) at +1.25 eV. Within 1.5 eV of the Fermi level it is lowest (0.18) at +0.65 eV.", "The rest of the states lies in shells that aren't named, such as most elements' outer s, or in no orbital, as between the atoms. At the Fermi level it is so large that the named shells are a poor description. Most metals' empty p shells aren't projected on, so their neighbours' counts and shares take in part of that weight."]}, "run_times": {"this_property": ["Our DFT code, r²SCAN single point with density of states (3 atoms, 11×11×11 k-mesh, 19×19×19 k-mesh for the density of states): 23 s on 4 vCPUs (AMD EPYC)."]}}